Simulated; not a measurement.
{"formula": "Zn2NiAsO6", "space_group": "C2/c", "property": "band gap", "method": {"name": "HSE06, without phonons or spin–orbit coupling", "program": "dft", "known_error": "In our tests on 44 magnetic insulators of 3d metals, HSE06 missed the measured gap, mostly an edge of absorption, by 0.7 eV on average, and was usually too wide."}, "notes": ["Whether the gap is direct is judged in the zone of the magnetic cell, which is twice as large as the crystal's primitive cell and folds its bands.", "Excitations within a partly filled d shell can absorb light far below this gap.", "The remaining notes are on the crystal's structure and ground state.", "r²SCAN+U can choose the wrong magnetic order, or give one to a crystal that really has none."], "values": {"band_gap_eV": 2.63, "gap_type": "indirect", "least_direct_gap_eV": 2.67, "sizes_of_the_largest_moments_within_atomic_spheres_μB": {"Ni": 0.91}}, "structure": {"cell": {"a": 9.446, "b": 8.492, "c": 5.14, "beta": 94.99}, "sites": [["Zn", "8f", 0.1855, 0.0987, 0.291], ["Ni", "4e", 0, 0.4162, 0.25], ["As", "4e", 0, 0.7582, 0.25], ["O", "8f", 0.0992, 0.2629, 0.0743], ["O", "8f", 0.1063, 0.4137, 0.6253], ["O", "8f", 0.1262, 0.1065, 0.6457]], "relaxed_in": "r²SCAN+U (U = 2.4 eV on Ni)", "starting_structure": "a calculated one from the Alexandria database"}, "ground_state": {"method": "r²SCAN+U", "program": "dft", "energy_above_hull_meV_per_atom": 18, "band_gap_eV": 1.09, "magnetic_order": "antiferromagnetic"}, "run_times": {"this_property": ["HSE06 single point with band energies (40 atoms, 16 k-points, bands at 5 k-points, spin-polarised): 1.9 min on 16 vCPUs (AMD EPYC)."]}}